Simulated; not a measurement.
{"reaction": "Ga(NH2)(NMe2)2 → Ga(NH2)(NMe2) + NMe2", "what": "Loss of NMe2 from amidobis(dimethylamido)gallium as a radical, in the gas", "ligands": {"NH2": "amido", "NMe2": "dimethylamido"}, "about": "Each species is calculated as one uncharged molecule in vacuum, in its lowest form found, whatever its form in a real solid, liquid or vapour. Molecules are chosen to fill series, and some have never been made.", "series": ["Loss of NMe2 from M(NH2)(NMe2)2 as a radical, in the gas", "Loss of X from Ga(NH2)X2 as a radical, in the gas", "Loss of NMe2 from Ga(NMe2)2Z as a radical, in the gas", "Loss of NMe2 from Ga(NMe2)ₙ(NH2)₃₋ₙ as a radical, in the gas"], "method": {"program": "The DFT code, in Gaussian basis sets, with all electrons and scalar relativity (X2C).", "structures": "Shapes, conformers and spins were searched with the learned potential OrbMol-v2. The lowest few of each spin were then relaxed in PBE0-D3(BJ), which also gave the harmonic vibrations. That used x2c-TZVPPall on C and H, and the energies' basis on other atoms.", "energies": "Single points on those structures, each with a search for lower electronic states, in x2c-TZVPPall (quadruple zeta from K on) with added diffuse functions, and with no counterpoise correction. Open shells are unrestricted, and so is a singlet where that lowers it. Each species has the spin that is lowest in ωB97M-V, which is the main method. ωB97M(2) is a double hybrid.", "CCSD(T)": "On restricted Hartree–Fock orbitals, in x2c-TZVPPall, plus MP2's change on going to x2c-QZVPPall with added diffuse functions. Hf to Hg instead have cc-pwCVTZ-PP and cc-pwCVQZ-PP, with core potentials. The valence is correlated, with any shells just under it, and the rest is frozen. It isn't extrapolated to a complete basis.", "thermal_terms": "An ideal gas at 1 bar, of rigid rotors with PBE0-D3(BJ)'s unscaled harmonic vibrations. The entropy of modes under about 100 cm⁻¹ is damped by Grimme's formula. Only one conformer counts, so entropies and free energies of floppy molecules are rough. All the methods share these terms, and the spin–orbit shift.", "charges_and_bond_orders": "Intrinsic charges and spin populations come from the DFT code's own form of intrinsic atomic orbitals, and bond orders are Wiberg–Mayer indices in similar orbitals.", "spin_orbit_coupling": "Only degenerate radicals' first-order lowering is counted, from their PBE0 orbitals, or for a free atom from the DFT code's built-in PBE atom."}, "check_against_measurements": "This reaction counts as unchecked, as the check had too few cases like it. On 36 measured main-group bond enthalpies (nearly all to H, halogens or alkyls, and none of them to Ga or In), ωB97M-V is off by a mean of 10 kJ/mol (3.1%), and passes the marks that were set beforehand.", "check_of_the_search": "Of 139 random reactions that were searched again, with 2.5 times the effort and other random starts, 0 of 263 species and 2 of 32 saddles came out over 4 kJ/mol lower. The largest fall in a barrier was 41 kJ/mol (13%). The reaction enthalpies moved by a mean of 0.1 kJ/mol (0.04%). That leaves out 1 whose repeat hadn't ended.", "products_less_reactants": {"enthalpy_at_298_K_kJ_per_mol": {"ωB97M-V": 309.7, "PBE0-D3(BJ)": 294.5, "r²SCAN-D4": 279.4, "ωB97M(2)": 317.0, "CCSD(T)": 320.5}, "agreement": "The 5 values agree on its sign. They span 41 kJ/mol, or 13% of ωB97M-V's.", "its_parts_kJ_per_mol": {"ωB97M-V electronic energy": 322.4, "spin–orbit shift": 0.0, "PBE0-D3(BJ) zero-point energy": -14.3, "heating to 298 K": 1.6}, "PBE0-D3(BJ)_entropy_at_298_K_J_per_mol_K": 195, "ωB97M-V_Gibbs_energy_at_1_bar_kJ_per_mol": {"298 K": 251, "500 K": 211, "700 K": 171}, "D3(BJ)_dispersion's_part_of_PBE0's_value_kJ_per_mol": 11.7}, "the_broken_bond_in_PBE0-D3(BJ)": {"ligand": "NMe2", "distances_Å": {"Ga–N": 1.813}, "bond_order": 0.92, "relaxed_force_constant_N_per_m": 366, "ligand's_intrinsic_charge_e": -0.32, "ligand's_Bader_charge_e": -0.56, "electronic_energy_to_part_the_unrelaxed_fragments_kJ_per_mol": 314, "their_relaxation_afterwards_kJ_per_mol": {"the rest": -7, "the ligand": -1}}, "ceilings_on_the_rate": {"method": "A rough ceiling, as no path was searched: the equilibrium constant, times the rate at which the two products would rejoin if every collision of hard spheres 5 Å across did so, and at most kT/h. A barrier to rejoining, a change of spin or the need to line up makes the real rate lower, perhaps by powers of ten. It's the forward rate alone, in the high-pressure limit, so a small molecule at a reactor's pressure can be far slower, and a surface far faster. The rates aren't checked against measurements, and an error of 10 kJ/mol changes one 8-fold at 300 °C. The methods share their entropies, whose error can be tenfold too, and isn't in the spread.", "200 °C": {"log10_of_the_rate_per_s": {"ωB97M-V": -14.1, "PBE0-D3(BJ)": -12.4, "r²SCAN-D4": -10.7, "ωB97M(2)": -14.9, "CCSD(T)": -15.2}, "spread_across_methods_in_powers_of_ten": 4.5, "in_ωB97M-V": {"set_by": "the products' parting", "ΔH_kJ_per_mol": 308, "log10_of_the_prefactor_of_exp(−ΔH/RT)_per_s": 20.0}}, "300 °C": {"log10_of_the_rate_per_s": {"ωB97M-V": -8.1, "PBE0-D3(BJ)": -6.7, "r²SCAN-D4": -5.3, "ωB97M(2)": -8.8, "CCSD(T)": -9.1}, "spread_across_methods_in_powers_of_ten": 3.7, "in_ωB97M-V": {"set_by": "the products' parting", "ΔH_kJ_per_mol": 307, "log10_of_the_prefactor_of_exp(−ΔH/RT)_per_s": 19.9}}, "400 °C": {"log10_of_the_rate_per_s": {"ωB97M-V": -3.9, "PBE0-D3(BJ)": -2.8, "r²SCAN-D4": -1.6, "ωB97M(2)": -4.5, "CCSD(T)": -4.8}, "spread_across_methods_in_powers_of_ten": 3.2, "in_ωB97M-V": {"set_by": "the products' parting", "ΔH_kJ_per_mol": 306, "log10_of_the_prefactor_of_exp(−ΔH/RT)_per_s": 19.8}}}, "species": [{"species": "Ga(NH2)(NMe2)2", "name": "amidobis(dimethylamido)gallium", "formula": "C4H14GaN3", "spin": "singlet", "starts_relaxed": {"by the learned potential": 32, "by DFT, until clearly higher": 1}, "in_PBE0-D3(BJ)": {"bonds_to_the_centre": [{"ligand": "NH2", "count": 1, "distances_Å": {"Ga–N": 1.819}, "bond_order": 0.96, "relaxed_force_constant_N_per_m": 298, "ligand's_intrinsic_charge_e": -0.34}, {"ligand": "NMe2", "count": 2, "distances_Å": {"Ga–N": 1.813}, "bond_order": 0.92, "relaxed_force_constant_N_per_m": 366, "ligand's_intrinsic_charge_e": -0.32}], "angles_degrees": {"N–Ga–N": [118, 120, 122]}, "centre's_charge_e": {"intrinsic": 0.98, "Bader": 1.68}, "dipole_moment_D": 0.68, "highest_filled_level_eV": -5.73, "orbital_gap_eV": 5.33, "zero_point_energy_kJ_per_mol": 496.4, "entropy_at_298_K_J_per_mol_K": 462, "strongest_harmonic_infrared_bands_[cm⁻¹,km/mol]": [[310, 100], [1017, 193], [1249, 145], [2964, 445], [2992, 228]], "atoms_Å": "Ga 0.000 0.000 0.000; N -0.599 1.650 -0.476; H -1.585 1.851 -0.462; H -0.153 2.156 -1.222; C -0.811 -2.307 1.535; N -0.907 -0.894 1.291; C -1.871 -0.239 2.133; H -1.791 -2.798 1.435; H -0.137 -2.785 0.824; H -0.444 -2.528 2.548; H -1.902 0.833 1.932; H -1.629 -0.365 3.199; H -2.886 -0.640 1.985; C 2.064 -0.147 -1.967; N 1.522 -0.656 -0.736; C 2.351 -1.663 -0.132; H 1.405 0.605 -2.405; H 2.190 -0.944 -2.715; H 3.050 0.317 -1.821; H 1.958 -1.966 0.839; H 2.431 -2.564 -0.760; H 3.374 -1.294 0.031"}}, {"species": "Ga(NH2)(NMe2)", "name": "amido(dimethylamido)gallium", "formula": "C2H8GaN2", "spin": "doublet", "⟨S²⟩_in_ωB97M-V": 0.753, "starts_relaxed": {"by the learned potential": 32, "by DFT, until clearly higher": 1}, "in_PBE0-D3(BJ)": {"bonds_to_the_centre": [{"ligand": "NH2", "count": 1, "distances_Å": {"Ga–N": 1.854}, "bond_order": 1.03, "relaxed_force_constant_N_per_m": 232, "ligand's_intrinsic_charge_e": -0.32}, {"ligand": "NMe2", "count": 1, "distances_Å": {"Ga–N": 1.833}, "bond_order": 1.01, "relaxed_force_constant_N_per_m": 292, "ligand's_intrinsic_charge_e": -0.29}], "angles_degrees": {"N–Ga–N": [115]}, "centre's_charge_e": {"intrinsic": 0.61, "Bader": 1.04}, "centre's_intrinsic_spin_population": 0.76, "dipole_moment_D": 0.69, "highest_filled_level_eV": -5.58, "orbital_gap_eV": 3.06, "zero_point_energy_kJ_per_mol": 279.4, "entropy_at_298_K_J_per_mol_K": 378, "strongest_harmonic_infrared_bands_[cm⁻¹,km/mol]": [[465, 109], [1003, 105], [1239, 56], [2972, 233], [3004, 99]], "atoms_Å": "Ga 0.000 0.000 0.000; N -0.630 -0.069 1.743; H -0.029 0.352 2.441; H -0.915 -0.978 2.075; C 1.199 1.887 -1.831; N 0.591 1.645 -0.551; C 0.268 2.852 0.166; H 0.559 2.498 -2.484; H 1.401 0.946 -2.347; H 2.154 2.420 -1.724; H 1.174 3.423 0.414; H -0.383 3.516 -0.422; H -0.251 2.624 1.099"}}, {"species": "NMe2", "name": "dimethylaminyl radical", "formula": "C2H6N", "smiles": "C[N]C", "spin": "doublet", "⟨S²⟩_in_ωB97M-V": 0.754}], "run_times": ["search over shapes, conformers and spins, with the learned potential OrbMol-v2, 3 runs (9 to 22 atoms): 11 to 198 s each on 4 vCPUs (AMD EPYC, Intel Xeon).", "PBE0-D3(BJ) relaxations and vibrations, in the DFT code (22 atoms): 196 s on 8 vCPUs (AMD EPYC).", "single points in four functionals, with PBE0's charges and bond orders, in the DFT code (22 atoms): 141 s on 8 vCPUs (AMD EPYC).", "PBE0-D3(BJ) relaxations and vibrations, in the DFT code, 2 runs (9 to 13 atoms): 16 to 256 s each on 4 vCPUs (AMD EPYC).", "single points in four functionals, with PBE0's charges and bond orders, in the DFT code, 2 runs (9 to 13 atoms): 31 to 83 s each on 4 vCPUs (AMD EPYC).", "CCSD(T) in a triple-zeta basis, and MP2 in a quadruple-zeta one, in the DFT code (22 atoms): 349 s on 32 vCPUs (AMD EPYC).", "CCSD(T) in a triple-zeta basis, and MP2 in a quadruple-zeta one, in the DFT code (13 atoms): 201 s on 16 vCPUs (AMD EPYC).", "CCSD(T) in a triple-zeta basis, and MP2 in a quadruple-zeta one, in the DFT code (9 atoms): 28 s on 8 vCPUs (AMD EPYC).", "PBE0-D3(BJ) single points of the two unrelaxed fragments, in the DFT code (13 atoms): 7 s on 8 vCPUs (AMD EPYC)."]}